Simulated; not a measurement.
{"formula": "Y2Pd2Ag", "space_group": "P4/mbm", "property": "optical response and colour of a metal", "method": {"name": "r²SCAN", "program": "dft", "known_error": "In our tests on 21 metals, its reflectance near 633 nm missed the measured one by 4 percentage points in the median, but by 19 to 28 in copper, TiN and AuAl₂, and in an earlier test by 38 in VN."}, "notes": ["The spectrum is that of independent particles, without local fields or spin–orbit coupling. The free electrons' damping isn't calculated, but taken as 0.1 eV. The transitions between bands are smeared by 0.1 eV, and their lifetimes, which would smooth peaks and dips, are left out.", "A reflectance is a flat surface's at normal incidence, and the colour is that of its mirror reflection in daylight. They and ε are means over polarisations. The film is free-standing and has that mean ε, and the sunlight is AM1.5G. The sphere is far smaller than the wavelength, and a value for a range is a mean over photon energy.", "r²SCAN puts the filled d bands of Ag too high, so any transitions from them begin too low, in a true metal by some tenths of an eV.", "The lowest plasmon is taken as the first energy at which ε₁ rises through zero with an ε₂ under 2, or under 5 if that zero is sharp. The strongest peak of energy loss can lie far higher. Over 8 eV ε₁ often grazes zero, so the plasmon can be many eV wide, and another zero could have counted. Its energy hasn't been tested against measurement."], "structure": {"cell": {"a": 7.62, "c": 3.691}, "sites": [["Y", "4g", 0.1714, 0.6714, 0], ["Pd", "4h", 0.3697, 0.8697, 0.5], ["Ag", "2b", 0, 0, 0.5]], "relaxed_in": "r²SCAN", "starting_structure": "a calculated one from the Open Quantum Materials Database"}, "values": {"unscreened_plasma_energy_of_free_electrons_eV": 3.9, "least_unscreened_plasma_energy_over_polarisations_eV": 3.82, "polarisation_of_plasmon_and_onset": "none, as they are those of the mean ε", "lowest_plasmon_eV": 10.84, "interband_onset_eV": null, "reflectance_percent": {"450 nm": 44, "550 nm": 47, "633 nm": 50, "650 nm": 52}, "permittivity_at_633_nm": {"ε1": -2.9, "ε2": 10}, "interband_ε2": {"0.5 eV": 94, "0.75 eV": 55, "1 eV": 29, "1.25 eV": 19, "1.5 eV": 14, "2 eV": 10, "3 eV": 9.9, "5 eV": 5.7}, "plasmonic_quality_−ε1/ε2_at_633_nm": 0.28, "colour_CIELAB": {"L*": 74, "a*": 1, "b*": 4, "C*": 4}, "sunlight_absorbed_by_an_opaque_piece_percent": 40, "daylight_through_a_10_nm_film_percent": 38, "width_of_hyperbolic_range_eV": 0.0, "absorption_of_a_small_sphere_in_water_um2_per_um3": {"400 to 700 nm": 24, "700 to 1350 nm": 6.8}, "mean_interband_ε2_from_800_to_2500_nm": 38}, "ground_state": {"method": "r²SCAN", "program": "dft", "energy_above_hull_meV_per_atom": 3, "magnetic_order": "none"}, "notes_on_the_results": {"notes": ["The free electrons' plasma energy is 3.90 eV (3.8 across c and 4.0 along c). The mean ε₁ first rises through zero at 2.55 eV, but with an ε₂ of 9.7 that is too damped to count as a plasmon. The lowest zero that is sharp, or has little loss, is the plasmon at 10.84 eV.", "The mean ε₂ of the transitions between bands is already over 1 at 0.3 eV, the lowest energy that is looked at, so no onset is given. A clear window, in which it stays under 1 just above the plasmon, is looked for only where the plasmon lies under 5 eV.", "At 633 nm, by axis, ε is −4.6 + 9.9i across c and 0.54 + 11i along c. Depending on the polarisation, it reflects 54% across c and 43% along c, a contrast of 11 points.", "The absorption of a small sphere of it in water has no strong, clear peak between 0.5 and 5 eV, but rises to 76 μm² per μm³ by 5 eV. The sphere's plasmon needs ε₁ near −3.5 and a small ε₂.", "From 3.78 eV to 4.52 eV, ε₁ is negative for one polarisation and positive for another, and that is the widest of several such stretches. But to count as hyperbolic it has to be larger in size than ε₂ in both, and no such range is 0.05 eV wide. Within that stretch it comes nearest at 3.92 eV, where ε is 0.36 + 7.0i across c and −2.2 + 10i along c."]}, "run_times": {"this_property": ["r²SCAN single point with independent-particle optics (10 atoms, 256 k-points, 181 bands, k·p interpolation between the k-points): 2.0 min on 4 vCPUs (AMD EPYC)."]}}